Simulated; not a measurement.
{"formula": "KH", "space_group": "Fm-3m", "property": "relaxed structure and ground state", "method": {"name": "optB86b-vdW", "program": "VASP 6.6.1", "in_general": "The crystal is relaxed with density functional theory in VASP, a plane-wave PAW code, using optB86b-vdW, a nonlocal van der Waals functional, with spin. DFT starts from a learned potential's guess (PET-MAD or PET-OMat) where that lies near the starting structure, and from the starting structure too where the guess goes far. A few collinear magnetic orders are tried wherever a moment survives, and the relaxation keeps the starting symmetry unless such an order lowers it. All this is at 0 K, for perfectly ordered crystals, without zero-point energy, spin–orbit coupling or a Hubbard U. VASP gives the energies, forces and stresses, and our own optimiser moves the atoms and the cell, with the stress corrected for the finite cutoff."}, "values": {"volume_Å3_per_atom": 22.15, "density_g_per_cm3": 1.5, "formation_energy_eV_per_atom": -0.3, "band_gap_eV": 3.47, "least_direct_gap_eV": 3.47, "magnetic_order": "none"}, "structure": {"cell": {"a": 5.617}, "sites": [["K", "4a", 0, 0, 0], ["H", "4b", 0.5, 0.5, 0.5]], "relaxed_in": "optB86b-vdW", "starting_structure": "a measured one from the Crystallography Open Database", "before_relaxation": {"space_group": "Fm-3m", "cell": {"a": 5.7}, "sites": [["K", "4a", 0, 0, 0], ["H", "4b", 0.5, 0.5, 0.5]]}}, "measured": ["Measured at an unlisted temperature: a = 5.700 Å (Wyckoff, Crystal Structures, volume 1, 1963; COD 9008653). The relaxed volume is 4.3% smaller."], "notes_on_the_results": {"notes": ["Relaxed KH: space group Fm-3m, 2 atoms in the primitive cell, 22.15 Å³ per atom, 1.50 g/cm³", "Neighbours: K has 6 H at 2.81 Å [KH₆ octahedron]. H has 6 K at 2.81 Å. The shortest K–K distance is 3.97 Å.", "Formation energy: −0.300 eV per atom, from bcc K (space group Im-3m) and H₂ molecules.", "Magnetism: no moments survive from a start with parallel spins.", "Band gap (optB86b-vdW): 3.47 eV, direct, at L."]}, "run_times": {"this_calculation": ["VASP, optB86b-vdW single point (2 atoms, 5×5×5 k-mesh, spin-polarised, light settings): 8 s on 16 vCPUs (AMD EPYC).", "The learned potential PET-OMat, finite-difference Hessian to precondition DFT's relaxation, 2 runs (2 atoms): 7 to 9 s each on 4 vCPUs (Intel Xeon).", "VASP, optB86b-vdW relaxation, 2 runs (2 atoms, 3 steps): 16 s (5×5×5 k-mesh) and 18 s (432 k-points) on 16 vCPUs.", "VASP, optB86b-vdW single point with band energies (2 atoms, 6×6×6 k-mesh, bands at 104 k-points): 18 s on 16 vCPUs (AMD EPYC).", "Together these used 17 vCPU-minutes."]}}